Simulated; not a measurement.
{"formula": "LiPtCd2", "space_group": "Fm-3m", "property": "optical response and colour of a metal", "method": {"name": "r²SCAN", "program": "dft", "known_error": "In our tests on 21 metals, its reflectance near 633 nm missed the measured one by 4 percentage points in the median, but by 19 to 28 in copper, TiN and AuAl₂, and in an earlier test by 38 in VN."}, "notes": ["The spectrum is that of independent particles, without local fields or spin–orbit coupling. The free electrons' damping isn't calculated, but taken as 0.1 eV. The transitions between bands are smeared by 0.1 eV, and their lifetimes, which would smooth peaks and dips, are left out.", "A reflectance is a flat surface's at normal incidence, and the colour is that of its mirror reflection in daylight. They and ε are means over polarisations. The film is free-standing and has that mean ε, and the sunlight is AM1.5G. The sphere is far smaller than the wavelength, and a value for a range is a mean over photon energy.", "The lowest plasmon is taken as the first energy at which ε₁ rises through zero with an ε₂ under 2, or under 5 if that zero is sharp. The strongest peak of energy loss can lie far higher. Over 8 eV ε₁ often grazes zero, so the plasmon can be many eV wide, and another zero could have counted. Its energy hasn't been tested against measurement."], "structure": {"cell": {"a": 6.49}, "sites": [["Li", "4a", 0, 0, 0], ["Pt", "4b", 0.5, 0.5, 0.5], ["Cd", "8c", 0.25, 0.25, 0.25]], "relaxed_in": "r²SCAN", "starting_structure": "a calculated one from the Open Quantum Materials Database"}, "values": {"unscreened_plasma_energy_of_free_electrons_eV": 7.73, "lowest_plasmon_eV": 11.48, "interband_onset_eV": null, "reflectance_percent": {"450 nm": 52, "550 nm": 75, "633 nm": 84, "650 nm": 85}, "permittivity_at_633_nm": {"ε1": -14, "ε2": 5.5}, "interband_ε2": {"0.5 eV": 37, "0.75 eV": 29, "1 eV": 21, "1.25 eV": 21, "1.5 eV": 11, "2 eV": 4.7, "3 eV": 5.5, "5 eV": 3.4}, "plasmonic_quality_−ε1/ε2_at_633_nm": 2.6, "colour_CIELAB": {"L*": 89, "a*": 1, "b*": 19, "C*": 19}, "sunlight_absorbed_by_an_opaque_piece_percent": 22, "daylight_through_a_10_nm_film_percent": 50, "absorption_of_a_small_sphere_in_water_um2_per_um3": {"400 to 700 nm": 34, "700 to 1350 nm": 2.0}, "mean_interband_ε2_from_800_to_2500_nm": 24}, "ground_state": {"method": "r²SCAN", "program": "dft", "energy_above_hull_meV_per_atom": 0, "magnetic_order": "none"}, "notes_on_the_results": {"notes": ["The mean ε₁ first rises through zero at 6.43 eV, but with an ε₂ of 2.2 that is too damped to count as a plasmon. With such a loss a zero counts only if its width is under a fifth of its energy, and this one's width is 2.35 eV. The lowest zero that is sharp, or has little loss, is the plasmon at 11.48 eV.", "Up to 8 eV, the mean ε₂ of the transitions between bands has local peaks of 39 at 0.6 eV and 9.0 at 3.9 eV. It is already over 1 at 0.3 eV, the lowest energy that is looked at, so no onset is given. A clear window, in which it stays under 1 just above the plasmon, is looked for only where the plasmon lies under 5 eV.", "Between 0.5 and 5 eV, a small sphere of it in water absorbs with its most prominent peak at 4.81 eV, where its cross-section for each volume is 124 μm² per μm³ and ε is −2.2 + 3.7i. The sphere's plasmon needs ε₁ near −3.5 and a small ε₂."]}, "run_times": {"this_property": ["r²SCAN single point with independent-particle optics (4 atoms, 1,024 k-points, 58 bands, k·p interpolation between the k-points): 27 s on 4 vCPUs (Intel Xeon)."]}}